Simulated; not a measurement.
{"formula": "YAsO4", "space_group": "I4_1/amd", "property": "point defect", "of": {"defect": "F on O's site"}, "method": {"name": "r²SCAN supercell at one k-point, searched from several starting structures in PBEsol, corrected for its size, and set against HSE06's band edges", "program": "VASP 6.6.1, with our DFT code for the band edges and the permittivity, and pydefect 0.10.1 for the correction"}, "notes": ["Charges from +1 to −1 were calculated, in a supercell of 48 atoms whose images lie 9.5 Å apart. There, at one mean-value k-point, away from Γ, VASP relaxed eleven defect structures with PBEsol, and then, with r²SCAN, the best at each charge that the defect held. A relaxation stops, often at its first step in the second functional, once it is predicted to gain under 4 meV more in the first or 8 meV in the second, and that gain is counted. One that runs out of steps may have up to 50 meV left. The size correction (after Kumagai and Oba) uses a static permittivity of 8.9 to 10.2 by axis.", "The remaining notes are on the crystal's structure and ground state.", "The gap in r²SCAN is typically 20 to 30% too narrow, by our tests."], "caution": "Some of these results are doubtful; see the notes after them.", "structure": {"origin_choice": 2, "cell": {"a": 7.067, "c": 6.297}, "sites": [["Y", "4a", 0, 0.75, 0.125], ["As", "4b", 0, 0.25, 0.375], ["O", "16h", 0, 0.0686, 0.2008]], "relaxed_in": "r²SCAN", "starting_structure": "a calculated one from the Materials Project"}, "values": {"host_band_gap_eV": 6.11, "stable_charges": [1, -1], "further_charges_may_be_stable": true, "transition_levels": [{"charges": "+1/-1", "above_valence_band_eV": 3.58, "below_conduction_band_eV": 2.53}], "formation_energy_with_fermi_level_at_valence_band_top_eV": {"+1": -1.78, "0": 1.9, "-1": 5.39}, "formation_energy_with_fermi_level_in_mid_gap_eV": 1.28, "growth_for_these_energies": {"favours_the_defect": "most", "chemical_potentials_from_elements_at_0_K_eV": {"F": -3.55, "O": -2.11}, "in_equilibrium_with": ["elemental As", "solid As₂O₃ from the Materials Project", "solid YF₃ from the Materials Project"]}, "capture_of_a_carrier": {"charge_before": -1, "captures": "hole", "zero_phonon_line_eV": 3.49, "relaxation_energy_eV": 1.38, "mean_phonon_energy_meV": 56, "huang_rhys_factor": 24.8, "classical_barrier_to_nonradiative_capture_eV": 0.8, "emission_peak_if_radiative_eV": 2.11, "emission_width_at_300_K_eV": 0.73}}, "ground_state": {"method": "r²SCAN", "program": "our DFT code", "energy_above_hull_meV_per_atom": 0, "magnetic_order": "none"}, "notes_on_the_results": {"notes": ["Aligned by the mean electrostatic potential, HSE06's valence-band top lies 0.83 eV below r²SCAN's, and its conduction-band bottom 0.43 eV above r²SCAN's, whose gap is 4.85 eV with the supercell's settings. Unless it is said below, a deep level stays put while those edges move, so its depth changes by that edge's shift.", "The level (+1/−1) takes more than one electron at once, but there the charge 0 lies 0.09 eV higher, so near that a negative U isn't shown.", "At a charge of +1, it has 1 As at 1.81 Å and 2 Y at 2.45 to 2.59 Å, where O had 1 As at 1.69 Å and 2 Y at 2.30 to 2.42 Å. At a charge of −1, it has 2 Y at 2.17 to 2.25 Å, 2 O at 2.40 to 2.55 Å and 1 As at 2.43 Å, where O had 1 As at 1.69 Å and 2 Y at 2.30 to 2.42 Å, and lies 1.0 Å off the site.", "At a charge of −1 the defect can capture a hole from the valence-band top, which frees 3.49 eV. The atoms then move, by 3.6 amu^½ Å in mass-weighted distance, and give 1.38 eV to phonons, so the emission peaks at 2.11 eV. Of that relaxation, 0.42 eV is the correction for the cell's size, mostly for the ions' polarisation beyond it. The motion and its forces are only those within the cell. By the forces that set off that motion, the phonons' mean energy is 56 meV, and so the Huang–Rhys factor is 25. That makes the band 0.65 eV wide at half its height in the cold, and 0.73 eV at 300 K. The two states' parabolas cross 0.80 eV up, which is the classical barrier to capture without light. Any error in HSE06's gap passes into these energies. This capture is at the level (0/−1), 3.49 eV above the valence-band top and 2.62 eV below the conduction-band bottom. That isn't among the levels above, since the state at a charge of 0 misses being stable by 0.09 eV where it comes nearest. In that state, with one unpaired electron and 70% of the atoms' spin on one As, one O and one F, it has 1 As at 2.15 Å, 2 Y at 2.21 to 2.32 Å and 1 O at 2.46 Å, where O had 1 As at 1.69 Å and 2 Y at 2.30 to 2.42 Å, and lies 0.5 Å off the site. Stiff modes rule the phonons' mean energy, so the Huang–Rhys factor is a lower bound. The hole is taken from its band's edge, though by this method it first traps itself in this crystal, by 0.55 eV, which would lower the zero-phonon line by as much. In our tests in GaN, this method's emission peaks were 0.15 to 0.9 eV too low.", "F₂ and O₂ are taken as no richer than at 1000 K and 1 bar, and all else is at 0 K. With the Fermi level less than 1.78 eV above the valence-band top, or less than 0.72 eV below the conduction-band bottom, its energy is below zero, so it would form until it had pushed the Fermi level back.", "Only the nearest neighbours are listed, so longer bonds may be left out. HSE06 often makes so wide a gap too narrow, by a few tenths of an eV or, in the widest, by over 2 eV, so levels may lie further from one edge or both than is given, and one just inside the true gap may be missed. The edges' error also passes into the formation energies of charged states, and of those with a shallow or localised carrier."], "on_the_method": {"known_error": "Twenty donors' levels were 0.15 eV from measured ones on average, but the seven deeper than 0.1 eV were 0.4 off and the worst 1.4; formation energies were 0.5 eV off for Schottky and Frenkel pairs, nearly all in halides, and a like calculation of neutral oxygen vacancies was 0.8 eV off."}}, "run_times": {"this_property": ["Our DFT code, r²SCAN single point (12 atoms, 4×4×4 k-mesh): 3 s on 4 vCPUs (Intel Xeon 6975P-C).", "Our DFT code, HSE06 single point with band energies (12 atoms, 32 k-points, bands at 2 k-points): 23 s on 16 vCPUs (AMD EPYC).", "Our DFT code, r²SCAN single point with band energies (12 atoms, 5×5×5 k-mesh, bands at 4 k-points): 7 s on 4 vCPUs (AMD EPYC).", "Our DFT code, r²SCAN DFPT Γ-point phonons, permittivity and Born charges with their ground state (12 atoms, 4×4×4 k-mesh, further k-points of its own for the field's response): 17 s on 16 vCPUs (AMD EPYC).", "pydefect, finite-size charge corrections, 11 runs: 2 to 3 s each on 4 vCPUs (AMD EPYC), summing to 28 s.", "Its runs, timed or not, include those on the perfect crystal, and any on an element, but not those behind its hull of competing phases."]}}